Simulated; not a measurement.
{"formula": "Rb3CaPb2F9", "space_group": "P-3m1", "property": "Bader charges", "method": {"name": "r²SCAN, with Bader's analysis of the density", "program": "our DFT code", "known_error": "In our tests on over 100 crystals, our DFT code's and VASP's mean charges of an element differed by 0.01 e in the median, and by about 0.3 e at most, in perchlorates, where our DFT code's match a calculation with all the electrons."}, "notes": ["A Bader charge is not an oxidation state: in a salt it's usually smaller, and in an alloy it also counts how the atoms share the space.", "Our own script averages the atoms' charges, and gives any maximum of the density on a bond between two like atoms of a non-metal or metalloid to those atoms.", "The values leave out spin–orbit coupling.", "The remaining notes are on the crystal's structure and ground state.", "Without spin–orbit coupling, the gap in r²SCAN of a halide of Tl or Pb is typically about 10% too narrow.", "With spin–orbit coupling a gap in r²SCAN is usually too narrow, so it needn't be nearer the real one than the gap without."], "structure": {"cell": {"a": 6.623, "c": 8.091}, "sites": [["Rb", "1a", 0, 0, 0], ["Rb", "2d", "1/3", "2/3", 0.3302], ["Ca", "1b", 0, 0, 0.5], ["Pb", "2d", "1/3", "2/3", 0.8217], ["F", "3e", 0.5, 0, 0], ["F", "6i", 0.158, 0.842, 0.6589]], "relaxed_in": "r²SCAN", "starting_structure": "a calculated one from the Alexandria database"}, "values": {"mean_charges_e": {"Rb": 0.92, "Ca": 1.66, "Pb": 1.58, "F": -0.84}, "mean_basin_volumes_Å3": {"Rb": 29.3, "Ca": 11.3, "Pb": 20.8, "F": 18.5}}, "ground_state": {"method": "r²SCAN", "program": "our DFT code", "energy_above_hull_meV_per_atom": 48, "magnetic_order": "none"}, "run_times": {"this_property": ["Our DFT code, r²SCAN single point with Bader charges (15 atoms, 144 k-points): 25 s on 4 vCPUs (Intel Xeon)."]}}